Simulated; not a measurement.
{"formula": "Ca2SiO3Cl2", "space_group": "I4/m", "property": "relaxed structure and formation energy", "method": {"name": "r²SCAN", "program": "dft", "known_error": "On oxides and halides in our tests, it missed measured formation enthalpies by 0.07 eV per atom and volumes by 1% on average. Its competing phases and elements may have used any of our builds. Put on one zero, their energies agreed within 0.13 meV per atom in nine of ten, but about one magnetic run in fifty ended in another state."}, "notes": ["The hull is built from a list of measured and predicted phases of these elements, in the same method. Most of those were relaxed by a learned potential and then loosely by DFT, which in a few left the potential's cell as it was.", "A label such as O1 counts that element's sites, in the structure's order.", "The formation energy is relative to fcc Ca, diamond Si, O₂ molecules and Cl₂ molecules.", "The gap in r²SCAN is typically 20 to 30% too narrow, by our tests."], "values": {"formation_energy_eV_per_atom": -3.08, "energy_above_hull_meV_per_atom": 0, "cohesive_energy_eV_per_atom": 5.57, "band_gap_eV": 5.94, "gap_is_direct": false, "least_direct_gap_eV": 6.09, "density_g_per_cm3": 2.82, "volume_Å3_per_atom": 16.74, "magnetic_order": "none", "dimensions_of_bonding": 3, "is_polar": false, "nearest_neighbours_Å": {"Si–O": 1.6, "Ca–O": 2.31, "Ca–Cl": 2.79}, "neighbours": {"Ca": "4 O at 2.31 to 2.64 Å, 5 Cl (3 at 2.79 to 2.84 and 2 at 3.44 to 3.52 Å) and 2 Si at 3.16 and 3.24 Å", "Si": "4 O (2 at 1.60 and 2 at 1.65 Å) [SiO₄ tetrahedron, angles 105 to 124°]", "O1": "2 Si at 1.65 Å (159° apart) and 2 Ca at 2.64 Å", "O2": "1 Si at 1.60 Å and 3 Ca (1 at 2.31, 1 at 2.44 and 1 at 2.56 Å)", "Cl1": "4 Ca at 2.79 Å", "Cl2": "4 Ca at 2.84 Å", "Cl3": "6 Ca (2 at 2.79, 2 at 3.44 and 2 at 3.52 Å, the nearest two 104° apart)"}, "shortest_distances_of_other_pairs_Å": {"Si–Si": 3.24, "Ca–Ca": 3.64}, "lowest_mixture_of_other_formulas": [{"formula": "CaSiO3", "space_group": "P-1", "share_of_atoms": 0.625, "formation_energy_eV_per_atom": -3.277, "structure_is_from": "the Materials Project"}, {"formula": "CaCl2", "space_group": "Pbcn", "share_of_atoms": 0.375, "formation_energy_eV_per_atom": -2.74, "structure_is_from": "the Materials Project"}], "energy_above_that_mixture_meV_per_atom": -4}, "measured": ["Measured at an unlisted temperature, in space group I4: a = 10.698 Å and c = 9.345 Å (Kristallografiya 22, 962, 1977; COD 1530004). The relaxed volume is 0.2% larger. The relaxed crystal is more symmetric than the measured one: its atoms are displaced by up to 0.20 Å.", "Measured on Ca2SiCl2O3 (I4): volume 16.71 Å³/atom (diffraction)."], "structure": {"cell": {"a": 10.701, "c": 9.355}, "sites": [["Ca", "16i", 0.0805, 0.2522, 0.2349], ["Si", "8h", 0.312, 0.3969, 0], ["O", "8h", 0.3274, 0.5502, 0], ["O", "16i", 0.1369, 0.7501, 0.3491], ["Cl", "4d", 0, 0.5, 0.25], ["Cl", "4e", 0, 0, 0.2126], ["Cl", "8h", 0.0803, 0.7423, 0]], "relaxed_in": "r²SCAN", "before_relaxation": {"source": "a measured one from the Crystallography Open Database", "space_group": "I4", "cell": {"a": 10.698, "c": 9.345}, "sites": [["Ca", "8c", 0.0804, 0.2496, 0], ["Ca", "8c", 0.0804, 0.2553, 0.4678], ["Si", "8c", 0.1028, 0.8126, 0.731], ["O", "8c", 0.05, 0.1726, 0.7347], ["O", "8c", 0.1356, 0.7504, 0.5802], ["O", "8c", 0.1371, 0.7497, 0.8828], ["Cl", "2a", 0, 0, 0.019], ["Cl", "2a", 0, 0, 0.4396], ["Cl", "4b", 0, 0.5, 0.4599], ["Cl", "8c", 0.0824, 0.742, 0.2299]]}}, "notes_on_the_results": {"notes": ["DFT reaches this structure both by itself and after a learned potential has taken the relaxation's first steps. No distortion of lower symmetry was looked for, except any that an order of spins or orbitals brings, so the crystal may be unstable against one.", "Its formula gives only the ratio of its atoms. Judged by their distances, some form Si4O12 groups.", "The crystal's relaxation began in space group I4 with 32 atoms in the primitive cell, and ended within 0.03 Å of the higher symmetry of space group I4/m.", "Through its 4 O and 5 Cl, Ca shares faces with 5 Ca, edges with 2 Ca and 2 Si, and corners with 8 Ca and 1 Si. Through its 4 O, Si shares edges with 4 Ca, and corners with 2 Ca and 2 Si (Si–O–Si 159°).", "No other structure of this formula was found to lie lower.", "No moments survive from a start with parallel spins.", "The band gap is indirect, from the zone-boundary point k = (1, 0, 0) to Γ. The least direct gap lies at Γ. Here k is in the reciprocal axes of the conventional cell."]}, "run_times": {"relaxation_and_ground_state": ["The learned potential PET-MAD, first guess at the structure, which DFT may not use (32 atoms): 14 s on 4 vCPUs (Intel Xeon).", "r²SCAN single point, 2 runs (32 atoms, 3×3×3 k-mesh, spin-polarised): 16 to 18 s each on 16 vCPUs (AMD EPYC).", "r²SCAN relaxation, 3 runs (32 atoms): from 15 s (3×3×3 k-mesh, 4 steps) to 22 s (3×3×3 k-mesh, 7 steps) on 16 vCPUs (AMD EPYC), summing to 55 s.", "r²SCAN single point with band energies (32 atoms, 3×3×3 k-mesh, bands at 27 k-points): 15 s on 16 vCPUs (AMD EPYC).", "r²SCAN single point with band energies (32 atoms, 3×3×3 k-mesh, bands at 6 k-points): 21 s on 4 vCPUs (AMD EPYC).", "Together these used 30 vCPU-minutes."]}}